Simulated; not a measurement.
{"formula": "ZnAs2", "space_group": "P2_1/c", "property": "relaxed structure and ground state", "method": {"name": "r²SCANh", "program": "dft", "in_general": "The crystal is relaxed with density functional theory in a plane-wave PAW code, using r²SCANh, a hybrid of r²SCAN with a tenth of exact exchange, with spin. DFT starts from a learned potential's guess (PET-MAD or PET-OMat) where that lies near the starting structure, and from the starting structure too where the guess goes far. A few collinear magnetic orders are tried wherever a moment survives, and the relaxation keeps the starting symmetry unless such an order lowers it. All this is at 0 K, for perfectly ordered crystals, without zero-point energy, spin–orbit coupling, a Hubbard U or long-range dispersion forces. Here r²SCAN relaxes each crystal first and searches its magnetic orders. r²SCANh then relaxes it again on a coarser k-mesh, and its energy is corrected to the usual mesh by the change that r²SCAN shows between the two. That leaves an error of about 2 meV per atom in an insulator, and up to 20 in a metal. Where both functionals give a crystal no moments and a gap of over 0.15 eV, and r²SCAN shows that the coarser mesh displaces its structure, that is corrected in the same way."}, "values": {"volume_Å3_per_atom": 23.2, "density_g_per_cm3": 5.13, "formation_energy_eV_per_atom": -0.244, "band_gap_eV": 0.97, "least_direct_gap_eV": 0.97, "magnetic_order": "none"}, "structure": {"cell": {"a": 9.264, "b": 7.692, "c": 8.003, "beta": 102.47}, "sites": [["Zn", "4e", 0.0819, 0.2493, 0.3944], ["Zn", "4e", 0.3889, 0.5997, 0.2234], ["As", "4e", 0.0675, 0.7435, 0.8928], ["As", "4e", 0.2372, 0.5139, 0.4338], ["As", "4e", 0.2436, 0.5087, 0.9354], ["As", "4e", 0.3846, 0.5764, 0.7191]], "relaxed_in": "r²SCANh", "starting_structure": "a measured one from the Crystallography Open Database", "before_relaxation": {"space_group": "P2_1/c", "cell": {"a": 9.287, "b": 7.691, "c": 8.01, "beta": 102.28}, "sites": [["Zn", "4e", 0.0809, 0.2479, 0.3957], ["Zn", "4e", 0.3925, 0.5963, 0.2207], ["As", "4e", 0.0691, 0.7468, 0.8919], ["As", "4e", 0.2401, 0.513, 0.4345], ["As", "4e", 0.2414, 0.5082, 0.9368], ["As", "4e", 0.3803, 0.5776, 0.7226]]}}, "measured": ["Measured at an unlisted temperature: a = 9.287 Å, b = 7.691 Å, c = 8.010 Å and β = 102.28° (Fleet, Acta Crystallographica B 30, 122, 1974; COD 2106677). The relaxed volume is 0.4% smaller. In the measured cell, the relaxed fractional coordinates put every atom within 0.06 Å of its measured place."], "notes_on_the_results": {"notes": ["Relaxed ZnAs₂: space group P2_1/c, 24 atoms in the primitive cell, 23.20 Å³ per atom, 5.13 g/cm³", "Neighbours: Zn1 has 4 As (1 at 2.41, 1 at 2.42 and 2 at 2.47 Å) [ZnAs₄ tetrahedron]. Zn2 has 4 As (1 at 2.46, 1 at 2.49 and 2 at 2.50 Å) [ZnAs₄ tetrahedron, angles 105 to 124°]. As1 has 2 As at 2.41 and 2.42 Å and 2 Zn at 2.41 and 2.42 Å. As2 has 2 As at 2.42 and 2.44 Å and 2 Zn at 2.47 and 2.50 Å. As3 has 2 As at 2.41 and 2.44 Å and 2 Zn at 2.47 and 2.50 Å. As4 has 2 As at 2.44 Å and 2 Zn at 2.46 and 2.49 Å.", "Formation energy: −0.244 eV per atom, from hcp Zn (space group P6_3/mmc) and grey As (space group R-3m).", "Magnetism: no moments.", "r²SCAN had relaxed the crystal to 23.25 Å³ per atom.", "Band gap (r²SCANh): 0.97 eV, direct, at Γ. On this structure r²SCAN's gap is 0.53 eV, and direct."]}, "run_times": {"this_calculation": ["The learned potential PET-MAD, first guess at the structure, which DFT may not use (24 atoms): 23 s on 4 vCPUs (AMD EPYC).", "r²SCAN single point, 4 runs (24 atoms): from 13 s (72 k-points) to 38 s (96 k-points) on 16 vCPUs, summing to 88 s.", "r²SCAN single point (24 atoms, 18 k-points): 13 s on 4 vCPUs (AMD EPYC).", "r²SCAN relaxation (24 atoms, 36 k-points, 5 steps): 23 s on 16 vCPUs (AMD EPYC).", "r²SCANh relaxation (24 atoms, 18 k-points, 4 steps): 1.8 min on 16 vCPUs (AMD EPYC).", "r²SCAN single point with band energies, 2 runs (24 atoms, 40 k-points): 14 s (bands at 5 k-points) and 25 s (bands at 99 k-points) on 16 vCPUs (AMD EPYC).", "r²SCANh single point (24 atoms, 30 k-points): 31 s on 32 vCPUs (AMD EPYC).", "r²SCANh single point with band energies (24 atoms, 30 k-points, bands at 2 k-points): 60 s on 32 vCPUs (AMD EPYC).", "Together these used 2.0 vCPU-hours."]}}